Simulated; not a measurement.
{"formula": "La2HfZrPt2", "space_group": "Ibam", "property": "plasma frequency and Fermi velocity", "method": {"name": "r²SCAN", "program": "The DFT code and BoltzTraP2 26.3.1", "known_error": "In our tests on 28 metals, its plasma frequencies missed the measured ones by 13% in the median and were mostly too high, most of all in the magnets Fe and FeSn, at 1.7 and 2.6 times the measured."}, "notes": ["BoltzTraP2 interpolated the bands from 795 irreducible k-points. The sums over the Fermi surface are at 300 K, without spin–orbit coupling. The plasma frequency is Drude's, unscreened. All electrons are taken to have one mean free path λ, which isn't calculated. Correlations that make electrons heavier are left out."], "structure": {"cell": {"a": 6.691, "b": 13.773, "c": 6.688}, "sites": [["La", "8j", 0.2476, 0.1903, 0], ["Hf", "4a", 0, 0, 0.25], ["Zr", "4b", 0.5, 0, 0.25], ["Pt", "8j", 0.2469, 0.9046, 0]], "relaxed_in": "r²SCAN", "starting_structure": "a calculated one from the Alexandria database"}, "values": {"plasma_frequency_eV": 4.05, "rms_fermi_velocity_1e5_m_per_s": 4.63, "resistivity_times_mean_free_path_1e-16_ohm_m2": 14.4, "lowest_plasma_frequency_eV": 3.85, "highest_plasma_frequency_eV": 4.4, "resistivity_times_mean_free_path_along_best_axis_1e-16_ohm_m2": 12.5, "resistivity_times_mean_free_path_along_worst_axis_1e-16_ohm_m2": 15.7}, "ground_state": {"method": "r²SCAN", "program": "dft", "energy_above_hull_meV_per_atom": 0, "magnetic_order": "none"}, "notes_on_the_results": {"notes": ["The plasma frequency is 4.40 eV along b, 3.86 along a and 3.85 along c, with a root mean square of 4.05. On their own k-mesh, these sums have 0.75 states per eV and atom at the Fermi level.", "The resistivity times λ is 12.5 × 10⁻¹⁶ Ω m² along b, 15.6 along a and 15.7 along c, with a harmonic mean of 14.4."]}, "run_times": {"this_property": ["r²SCAN single point with band energies, 7 runs (12 atoms, 147 k-points): from 12 s (bands at 48 k-points) to 61 s (bands at 320 k-points) on 16 vCPUs (AMD EPYC), summing to 5.0 min.", "BoltzTraP2, band interpolation and Boltzmann transport, 4 runs (12 atoms, 8 bands): from 3 s (48 irreducible k-points) to 8 s (795 irreducible k-points) on 4 vCPUs (AMD EPYC), summing to 19 s.", "Together these used 81 vCPU-minutes."]}}